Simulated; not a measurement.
{"formula": "BaMn4Se8", "space_group": "R-3m", "property": "magnetic moments under pressure", "method": {"name": "r²SCAN+rVV10, from cells of slightly less and more volume with the shape and atoms relaxed, at 0 K", "program": "dft", "known_error": "In our tests of r²SCAN on three strongly magnetic metals, the net moment's fall with pressure was within 12% of the measured one in two of them, but three times too small in YFe₂, and in 29 crystals whose d ln m/d ln V was 1 or more, another meta-GGA found no magnetic order in half, and typically differed by a factor of two in the rest."}, "notes": ["The remaining notes are on the crystal's structure and ground state.", "Without a U, r²SCAN+rVV10 can turn an insulating sulfide or selenide with moments into a metal, as r²SCAN did GaV₄S₈ in our tests, though most such metals had no gap in HSE06 either.", "r²SCAN+rVV10 can give a metal moments that are too large, or that the real one lacks, and can choose the wrong order."], "caution": "Some of these results are doubtful; see the notes after them.", "structure": {"cell": {"a": 7.259, "c": 23.353}, "sites": [["Ba", "3a", 0, 0, 0], ["Mn", "3b", 0, 0, 0.5], ["Mn", "9d", 0.5, 0, 0.5], ["Se", "6c", 0, 0, 0.2264], ["Se", "18h", 0.1658, 0.8342, 0.1059]], "relaxed_in": "r²SCAN+rVV10", "starting_structure": "a calculated one from the Alexandria database"}, "values": {"log_moment_slope_with_log_volume": 0.39, "hydrostatic_bulk_modulus_GPa": 28.7}, "ground_state": {"method": "r²SCAN+rVV10", "program": "dft", "energy_above_hull_meV_per_atom": 74, "magnetic_order": "ferromagnetic", "kind_of_order_is_decided_in_this_method": false}, "notes_on_the_results": {"notes": ["With 2% less and more volume (steps of 0.02 in ln V), and the shape and atoms relaxed, in the same magnetic order, the pressure changes by +0.58 and −0.57 GPa, which is a bulk modulus of 28.7 GPa. Each 1% of volume changes a by 0.23% and c by 0.54%.", "The integral of the spin density's size, which is 1.30 μB per atom, changes by −0.79% when squeezed and by +0.78% when stretched, so d ln m/d ln V is 0.39. The net moment doesn't change.", "Its elastic constants give a hydrostatic bulk modulus of 27.0 GPa instead, so the modulus and any slopes are rough.", "The remaining notes are on the crystal's structure and ground state.", "The magnetic order is undecided, since the lowest states are too close to rank with confidence.", "The Mn ions lie on a symmetry axis and, by a rough count from the net moment, may have their d level partly filled. Uniform strains that split it led to no clearly lower state, but no run started from a Jahn–Teller distortion that alternates from ion to ion. So r²SCAN+rVV10 could have missed a gap that needs such a distortion, or an order of the orbitals or charges."]}, "run_times": {"this_property": ["r²SCAN+rVV10 relaxation in a fixed cell, 7 runs (13 atoms, 245 k-points, spin-polarised): from 19 s (2 steps) to 46 s (4 steps) on 16 vCPUs, summing to 3.1 min."]}}